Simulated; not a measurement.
{"formula": "C8H18Cu3N12O6S2", "space_group": "P-1", "property": "surface energy and band edges", "of": {"face": "(0 0 1)", "termination": "H, with H at 0.20 Å, H at 0.51 Å, C at 0.60 Å and N at 1.38 Å beneath it as cut"}, "method": {"name": "r²SCAN+rVV10 on a slab, with HSE06 for the band edges that are marked so", "program": "dft", "known_error": "Magnets with a gap are untested, and on ten faces of other crystals ionisation energies were on average 0.8 eV too low in r²SCAN and 0.4 eV off in HSE06, and up to 1.7 and 1.1 too low."}, "notes": ["The slab was started in the crystal's magnetic order, and no other was tried at the face.", "Layers, chains or molecules can stay where the learned potential left them, with forces under the limit, so the outer atoms' moves are unsure.", "The moments are sizes, for each element's outermost atoms, however deep those lie. Each is within a sphere whose radius is about 0.4 of its atom's shortest bond, so a change in that bond at the face changes the value by that alone.", "The cut isn't flat, but goes round some atoms.", "The cut breaks no bond between nearest neighbours.", "The slab's atoms weren't shaken in DFT, so any distortion that orders the orbitals at the face may have been missed. In our tests with a U on six faces whose ions have a choice of orbitals, shaking lowered two surface energies, by 12 and 23%.", "The slab is bare and stoichiometric. A learned potential (PET-OMat) chose its cut and starting positions, from which r²SCAN+rVV10 relaxed it, with its middle held. A reconstruction may have been missed.", "The remaining notes are on the crystal's structure and ground state.", "r²SCAN makes azides too stable beside N₂. So an azide can seem stable though the real one would release energy by giving off N₂.", "Without a U, the gap in r²SCAN+rVV10 of a compound with moments on an open d shell can be several times too narrow.", "r²SCAN+rVV10 can choose the wrong magnetic order, or give one to a crystal that really has none."], "caution": "The crystal's structure or ground state is in some doubt; see the notes after the results.", "structure": {"cell": {"a": 8.306, "b": 8.436, "c": 9.187, "alpha": 91.64, "beta": 110.82, "gamma": 115.69}, "sites": [["Cu", "1a", 0, 0, 0], ["Cu", "2i", 0.3158, 0.3146, 0.9367], ["C", "2i", 0.031, 0.63, 0.7549], ["C", "2i", 0.0677, 0.9137, 0.3132], ["C", "2i", 0.2089, 0.959, 0.4841], ["C", "2i", 0.2834, 0.6496, 0.2322], ["O", "2i", 0.1012, 0.2195, 0.7275], ["O", "2i", 0.1118, 0.3312, 0.0418], ["O", "2i", 0.1286, 0.0127, 0.2241], ["N", "2i", 0.2527, 0.0723, 0.9806], ["N", "2i", 0.3362, 0.589, 0.6087], ["N", "2i", 0.3864, 0.5709, 0.7373], ["N", "2i", 0.3786, 0.0493, 0.0796], ["N", "2i", 0.4347, 0.5495, 0.8726], ["N", "2i", 0.4966, 0.0241, 0.1696], ["H", "2i", 0.0123, 0.4359, 0.3665], ["H", "2i", 0.1106, 0.5764, 0.8425], ["H", "2i", 0.117, 0.7756, 0.7733], ["H", "2i", 0.1852, 0.8382, 0.5318], ["H", "2i", 0.1729, 0.6756, 0.1451], ["H", "2i", 0.1867, 0.0476, 0.5553], ["H", "2i", 0.3243, 0.7129, 0.3538], ["H", "2i", 0.3586, 1.0309, 0.4942], ["H", "2i", 0.4132, 0.6954, 0.207], ["S", "2i", 0.1862, 0.4121, 0.2189]], "relaxed_in": "r²SCAN+rVV10", "starting_structure": "a measured one from the Crystallography Open Database", "slab": {"atoms": 147, "thickness_A": 25.1, "surface_cell": {"a": 8.31, "b": 8.44, "gamma": 115.7}}}, "values": {"surface_energy_J_per_m2": 0.11, "ionisation_energy_eV": 5.29, "electron_affinity_eV": 4.2, "ionisation_energy_hse06_eV": 6.14, "electron_affinity_hse06_eV": 3.21, "gap_at_face_eV": 1.09, "tensile_surface_stress_averaged_over_directions_N_per_m": 0.0, "outer_atoms_move_out_from_slab_middle_A": {"H": -0.08}, "moment_within_spheres_of_topmost_atoms_μB": {"Cu": 0.6}, "their_moment_within_spheres_in_the_crystal_μB": {"Cu": 0.6}}, "ground_state": {"method": "r²SCAN+rVV10", "program": "dft", "energy_above_hull_meV_per_atom": 371, "magnetic_order": "ferromagnetic", "kind_of_order_is_decided_in_this_method": false}, "notes_on_the_results": {"notes": ["The remaining notes are on the crystal's structure and ground state.", "Its volume ends 7% smaller than in the measured structure from which it began. The calculation leaves out thermal and zero-point expansion.", "The magnetic order is undecided, since the lowest states are too close to rank with confidence."]}, "run_times": {"this_property": ["The learned potential PET-OMat, first guess at the structure, which DFT may not use (49 atoms): 23 s on 4 vCPUs (AMD EPYC).", "The learned potential PET-OMat, screening and relaxations of candidate slabs, 6 runs: from 7 s (at most 96 atoms) to 29 min (at most 200 atoms, 15 faces) on 16 vCPUs, summing to 50 min.", "r²SCAN+rVV10 relaxation in a fixed cell, 6 runs (spin-polarised, cell with vacuum): from 1.9 min (98 atoms, 4 k-points, 10 steps) to 9.6 min (147 atoms, 9 k-points, 12 steps) on 16 vCPUs (Intel Xeon), summing to 21 min.", "r²SCAN+rVV10 single point, 12 runs (spin-polarised): from 12 s (49 atoms, 3×3×3 k-mesh) to 2.4 min (147 atoms, 9 k-points, cell with vacuum) on 16 vCPUs, summing to 16 min.", "r²SCAN+rVV10 single point with band energies, 4 runs (spin-polarised): from 19 s (49 atoms, 18 k-points, bands at 1 k-point) to 6.9 min (147 atoms, 9 k-points, bands at 17 k-points, cell with vacuum) on 16 vCPUs (Intel Xeon), summing to 17 min.", "HSE06 single point with band energies (49 atoms, 18 k-points, bands at 1 k-point, spin-polarised): 56 s on 32 vCPUs (Intel Xeon).", "HSE06 single point, 3 runs (98 atoms, 4 k-points, spin-polarised, cell with vacuum): 4.5 to 5.3 min each on 16 vCPUs (Intel Xeon), summing to 15 min.", "Together these used 32 vCPU-hours.", "These runs were for 3 cuts of its faces together."]}}